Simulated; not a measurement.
{"formula": "Sr6In5Ga", "space_group": "Cmmm", "property": "plasma frequency and Fermi velocity", "method": {"name": "r²SCAN", "program": "The DFT code and BoltzTraP2 26.3.1", "known_error": "In our tests on 28 metals, its plasma frequencies missed the measured ones by 13% in the median and were mostly too high, most of all in the magnets Fe and FeSn, at 1.7 and 2.6 times the measured."}, "notes": ["BoltzTraP2 interpolated the bands from 4450 irreducible k-points. The sums over the Fermi surface are at 300 K, without spin–orbit coupling. The plasma frequency is Drude's, unscreened. All electrons are taken to have one mean free path λ, which isn't calculated. Correlations that make electrons heavier are left out."], "values": {"plasma_frequency_eV": 5.19, "rms_fermi_velocity_1e5_m_per_s": 8.1, "resistivity_times_mean_free_path_1e-16_ohm_m2": 15.4, "lowest_plasma_frequency_eV": 4.85, "highest_plasma_frequency_eV": 5.36, "resistivity_times_mean_free_path_along_best_axis_1e-16_ohm_m2": 14.4, "resistivity_times_mean_free_path_along_worst_axis_1e-16_ohm_m2": 17.7}, "structure": {"cell": {"a": 5.694, "b": 17.088, "c": 8.061}, "sites": [["Sr", "4k", 0, 0, 0.2575], ["Sr", "8n", 0, 0.3366, 0.2532], ["In", "2b", 0.5, 0, 0], ["In", "4i", 0, 0.168, 0], ["In", "4j", 0, 0.1702, 0.5], ["Ga", "2c", 0.5, 0, 0.5]], "relaxed_in": "r²SCAN", "starting_structure": "a calculated one from the Alexandria database"}, "ground_state": {"method": "r²SCAN", "program": "dft", "energy_above_hull_meV_per_atom": 43, "magnetic_order": "none"}, "notes_on_the_results": {"notes": ["The plasma frequency is 5.36 eV along b, 5.33 along a and 4.85 along c, with a root mean square of 5.19. On their own k-mesh, these sums have 0.51 states per eV and atom at the Fermi level.", "The resistivity times λ is 14.4 × 10⁻¹⁶ Ω m² along b, 14.5 along a and 17.7 along c, with a harmonic mean of 15.4."]}, "run_times": {"this_property": ["r²SCAN single point with band energies, 12 runs (12 atoms, 144 k-points): from 10 s (bands at 45 k-points) to 90 s (bands at 2,225 k-points) on 16 vCPUs, summing to 8.4 min.", "BoltzTraP2, band interpolation and Boltzmann transport, 5 runs (12 atoms, 9 bands): from 8 s (45 irreducible k-points) to 25 s (1,672 irreducible k-points) on 4 vCPUs (AMD EPYC), summing to 63 s.", "BoltzTraP2, band interpolation and Boltzmann transport (12 atoms, 9 bands, 4,450 irreducible k-points): 87 s on 32 vCPUs (AMD EPYC).", "Together these used 3.1 vCPU-hours."]}}